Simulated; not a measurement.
{"formula": "Na3Ca2AmO6", "space_group": "C2/m", "property": "electric field gradients and quadrupole couplings", "method": {"name": "r²SCAN", "program": "dft", "known_error": "In our tests on 74 crystals, none a known magnet or with a U, 83 quadrupole couplings lay typically 10% from the measured ones, but small ones can be far off, and in four salts with nearly degenerate d orbitals Fe's Mössbauer splittings were mostly 1.6 to 3 times too large."}, "notes": ["The gradients are for atoms at rest. Vzz is the tensor's principal value of largest size. A coupling is the size of eQVzz/h, for the isotope's tabulated quadrupole moment Q (Stone, IAEA, INDC(NDS)-0833, 2021). A site's number counts its element's sites in the structure's order.", "Spin–orbit coupling is left out, which can move the gradients at and beside Am. In our tests it moved some heavy elements' by next to nothing, and Bi's in Bi₂Se₃ by over half.", "The gradients are those of the magnetic state, whose order, uneven filling of the orbitals or slight distortion can give a site a gradient or an asymmetry that the structure's symmetry forbids. Where it makes a site's atoms differ, the largest is given. An NQR line leaves out the hyperfine field of that order, which would split it.", "The remaining notes are on the crystal's structure and ground state.", "Nearly all the compounds of Am from which the hull is built are copies of like elements' compounds, so a missing competing phase is likelier than usual.", "A partly filled 5f shell has several states in r²SCAN, and a calculation can end in one that is up to 0.1 eV per atom above the lowest, with another gap and another ranking of the magnetic orders. In our tests against measurement, r²SCAN bound trivalent americium too weakly, by about 0.8 eV for each Am atom, and tetravalent by 0.4. So it can make americium divalent where it really isn't.", "r²SCAN puts the filled 5f levels of americium too high and the empty ones too low, so the real gap may be much wider than r²SCAN's, as it was by 1.5 to 2 eV in our tests of three dioxides.", "With spin–orbit coupling a gap in r²SCAN is usually too narrow, so it needn't be nearer the real one than the gap without.", "r²SCAN can choose the wrong magnetic order, or give one to a crystal that really has none."], "caution": "The crystal's structure or ground state is in some doubt; see the notes after the results.", "values": {"sites": {"Na1": {"Vzz_1e21_V_per_m2": 1.3, "asymmetry": 0.64, "Vzz_axis": "towards a neighbouring O", "isotope": "23Na", "quadrupole_coupling_size_MHz": 3.28, "highest_NQR_line_MHz": 1.75}, "Na2": {"Vzz_1e21_V_per_m2": -0.68, "asymmetry": 0.23, "Vzz_axis": "towards a neighbouring O", "isotope": "23Na", "quadrupole_coupling_size_MHz": 1.71, "highest_NQR_line_MHz": 0.861}, "Ca": {"Vzz_1e21_V_per_m2": 2.42, "asymmetry": 0.12, "isotope": "43Ca", "quadrupole_coupling_size_MHz": 2.39, "highest_NQR_line_MHz": 0.511}, "Am": {"Vzz_1e21_V_per_m2": null}, "O1": {"Vzz_1e21_V_per_m2": 4.01, "asymmetry": 0.2, "isotope": "17O", "quadrupole_coupling_size_MHz": 2.48, "highest_NQR_line_MHz": 0.739}, "O2": {"Vzz_1e21_V_per_m2": 3.84, "asymmetry": 0.13, "isotope": "17O", "quadrupole_coupling_size_MHz": 2.38, "highest_NQR_line_MHz": 0.712}}}, "structure": {"cell": {"a": 5.871, "b": 10.167, "c": 5.814, "beta": 109.89}, "sites": [["Na", "2a", 0, 0, 0], ["Na", "4g", 0, 0.3336, 0], ["Ca", "4h", 0, 0.1669, 0.5], ["Am", "2d", 0, 0.5, 0.5], ["O", "4i", 0.2658, 0, 0.7123], ["O", "8j", 0.2264, 0.3464, 0.7186]], "relaxed_in": "r²SCAN", "starting_structure": "a guess, made by putting other elements into another crystal's structure, with its cell estimated from like compounds, by learned potentials and a fit to DFT's volumes"}, "ground_state": {"method": "r²SCAN", "program": "dft", "energy_above_hull_meV_per_atom": 0, "magnetic_order": "ferromagnetic", "kind_of_order_is_decided_in_this_method": false}, "notes_on_the_results": {"notes": ["In 10²¹ V/m², Vzz comes out as +18.7 (asymmetry 0.12) at Am. That isn't given as a value, since the f shell may be partly filled, and this calculation can't be relied on for which of its orbitals are filled.", "The remaining notes are on the crystal's structure and ground state.", "The ground state's moments on americium are the spins alone, without the orbital moments that spin–orbit coupling brings. The real moments on americium, and their order, may be quite different, or they may vanish.", "The magnetic order is undecided, since the lowest states are too close to rank with confidence.", "The gap depends on the order: in r²SCAN and on the same k-points, another state, with opposed spins and no net moment, has a gap that is 0.11 eV wider."]}, "run_times": {"this_property": ["r²SCAN single point with electric field gradients (12 atoms, 294 k-points, spin-polarised): 29 s on 16 vCPUs (Intel Xeon)."]}}